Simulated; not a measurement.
{"material": "amorphous SiO₂/largely crystalline HfO₂ with an oxide layer of 75% P and 25% Po", "family": "dipole layers between amorphous silica and largely crystalline hafnia", "design": {"dopant": "P", "codopant": "Po", "share": 25}, "added_cations_1e14_per_cm2": {"P": 5.44, "Po": 1.81}, "method": "Learned potentials made this structure. NEP89 quenched the two films, and PET-MAD relaxed them, and then, with every mass set to 25 u, melted the middle of the stack at 5000 K, held it at 3200 K for 4.5 ps, cooled it to 1400 K in 9 ps and then to 100 K, and relaxed it. r²SCAN at 500 eV (PAW, Γ point, dipole correction) then relaxed it for up to 12 steps, towards 0.12 eV/Å. Atoms tagged 0 stayed where the potentials put them, and those tagged 2 moved as one body. The undoped stacks' and crystalline oxides' values were calculated beforehand in the DFT code, with the same PAW files. A threshold shift is the vacuum step of a blank, which is the same stack with a layer of HfO₂, less this stack's. In trials with P alone, no chain of bonds joined the silica to the hafnia in 3 of 16 cells. The shift of such a cell is that of two separate faces with the oxide between them, and not of a bonded gate stack.", "check_against_measurements": "This method missed its check: for six elements, differences between mean shifts were 0.32 V off, where 0.25 was allowed and predicting no change gives 0.44. That supports a large change's direction, and not its size. The other quantities are unchecked. No measured shift was compared for P. No measured shift was compared for Po.", "limits": "There is no silicon channel, gate metal or fixed charge, and the layer was put at the interface by hand. The potentials have no explicit long-range electrostatics. PET-MAD's energies favour large dipoles more than r²SCAN's do, so it probably exaggerates differences between layers. The slab's free faces can set its gap. The melt's height is fixed by an assumed volume for each oxide, which the added thickness mostly repeats.", "note": "This is one small glass. Its step scatters from glass to glass by 0.6 to 1.2 V, depending on the layer, so only the mean of many is a prediction. A state's shares are as the DFT code divides it among the atoms, and another division would give other shares.", "zero_of_the_shifts": "The blank only adds HfO₂ to HfO₂, which should shift nothing, yet its vacuum step lies 0.26 ± 0.05 V from that of the stack with no layer, for an unknown cause. So the zero of these shifts is unsure by about that much, and those from the blank were mostly more negative than the measured ones.", "threshold_shift_of_all_cells_V": {"mean": -1.216, "standard_error": 0.086, "cells": 121, "mean_from_the_stack_with_no_layer": -0.967}, "r2SCAN": {"vacuum_step_hafnia_less_silica_eV": 0.835, "slab_gap_eV": 1.994, "highest_filled_state_shares": {"O": 0.96, "Si": 0.0, "Hf": 0.04, "P": 0.0, "Po": 0.0}, "lowest_empty_state_shares": {"O": 0.44, "Si": 0.05, "Hf": 0.01, "P": 0.0, "Po": 0.5}, "threshold_shift_V": -2.664, "largest_force_left_eV_per_angstrom": 0.112, "dopants": {"P": {"effective_coordination_number": 3.94, "oxygen_bond_angstrom": 1.537, "share_of_its_oxygens_on_Si": 0.17, "share_of_its_oxygens_on_Hf": 0.7}, "Po": {"effective_coordination_number": 3.34, "oxygen_bond_angstrom": 2.072, "share_of_its_oxygens_on_Si": 0.5, "share_of_its_oxygens_on_Hf": 0.33}}, "Si_O_Si_bridges": 43, "oxygens_on_one_Si": 10, "O_O_bonds": 0}, "structure_from_the_learned_potentials": {"cell_angstrom": [10.5, 10.5, 30.0], "elements": "O O Si O O Si O O O O Si Si O Si O O Si Si Si O Si O O O Si Si O O O O Si Si O O O O Si O O O O O Si O Si Si O Si O O O O Si O O O O O O O O Si O Si Si Si O O Si O O O O O Hf O O O O O O Hf Hf Hf Hf O Hf Hf O O O O O O O Hf O Hf O O O O O O Hf O Hf Hf O O Hf O Hf O O O O O Hf Hf Hf O O Hf O O O Hf O O O Hf Hf O O Hf O O O O Hf Hf O O O O P O O O O O O P P O O O O O P P O O O P O O Po Po O", "tags": "100111001101111001110010100101000110100000010100001100010110011111110101211221212111122111112222212112211222112221221111111122221112212212112222111111111111111111111111111", "positions_angstrom": [[10.034, 3.8, 11.045], [4.109, 6.675, 7.331], [1.584, 4.051, 7.854], [9.538, 9.794, 11.902], [7.199, 5.686, 10.981], [1.112, 4.159, 11.017], [2.352, 7.379, 5.578], [8.678, 5.124, 7.471], [5.586, 0.808, 10.068], [8.119, 3.743, 9.388], [1.629, 8.667, 6.298], [4.92, 1.667, 14.144], [1.171, 8.213, 12.405], [2.154, 8.738, 9.434], [7.017, 10.168, 12.191], [1.655, 8.47, 7.924], [7.398, 9.168, 8.387], [4.695, 7.231, 13.738], [8.211, 10.426, 11.186], [5.989, 0.479, 14.398], [3.836, 0.393, 6.156], [2.869, 3.189, 7.386], [3.416, 6.871, 12.784], [0.127, 3.354, 7.69], [2.136, 6.994, 11.837], [7.943, 5.652, 6.107], [7.91, 9.407, 5.287], [0.979, 9.599, 10.181], [6.96, 10.434, 7.467], [3.498, 9.605, 9.661], [5.672, 6.67, 7.751], [6.789, 10.482, 5.846], [5.194, 10.15, 5.606], [3.502, 1.854, 10.178], [5.226, 8.671, 13.21], [5.534, 3.272, 6.512], [0.605, 9.577, 11.745], [0.074, 8.82, 5.81], [6.182, 8.06, 8.446], [6.534, 6.389, 6.419], [7.602, 4.289, 5.235], [2.514, 9.981, 5.904], [3.943, 3.288, 6.156], [4.824, 1.932, 12.525], [9.007, 8.393, 6.013], [6.48, 9.63, 13.61], [3.984, 0.674, 7.761], [2.973, 6.073, 6.325], [8.116, 2.613, 7.138], [3.692, 1.853, 5.402], [9.984, 2.078, 12.952], [1.677, 4.199, 9.513], [9.042, 3.619, 7.986], [3.614, 4.779, 5.502], [7.008, 1.477, 5.202], [2.407, 7.37, 10.271], [8.846, 6.849, 5.46], [1.432, 5.531, 11.776], [7.842, 3.613, 12.635], [8.65, 8.45, 7.611], [5.913, 5.393, 8.719], [4.117, 0.557, 9.343], [8.448, 1.537, 11.001], [8.989, 2.82, 11.821], [4.976, 2.112, 10.927], [6.758, 4.574, 9.866], [5.044, 3.009, 14.967], [5.726, 3.479, 10.515], [7.038, 2.917, 5.972], [7.955, 9.666, 9.8], [1.665, 5.462, 7.076], [5.214, 9.805, 18.053], [0.437, 5.983, 24.792], [8.426, 5.926, 15.604], [2.991, 4.122, 20.526], [8.077, 7.724, 22.783], [5.357, 0.729, 22.978], [10.284, 7.831, 19.734], [8.122, 2.473, 24.738], [4.254, 3.974, 18.913], [0.432, 2.483, 24.797], [3.528, 6.832, 17.017], [5.709, 5.398, 19.499], [0.909, 3.38, 18.266], [8.275, 4.785, 17.388], [0.43, 9.486, 24.798], [6.829, 4.224, 24.365], [8.256, 7.664, 20.498], [6.966, 9.431, 21.092], [1.696, 4.889, 19.216], [7.888, 5.866, 19.033], [9.555, 3.892, 18.827], [8.077, 4.222, 22.78], [8.121, 9.47, 24.744], [5.356, 4.229, 22.975], [1.579, 7.734, 24.369], [0.107, 0.731, 22.981], [2.754, 0.772, 20.68], [2.827, 7.74, 22.782], [3.877, 2.401, 21.209], [3.514, 0.902, 14.7], [8.077, 0.721, 22.785], [5.356, 7.732, 22.977], [7.413, 8.639, 18.81], [5.473, 8.702, 19.903], [0.105, 7.734, 22.982], [4.241, 2.48, 23.264], [6.828, 7.725, 24.368], [7.551, 8.819, 14.479], [6.706, 3.84, 20.255], [1.577, 0.734, 24.372], [8.126, 5.968, 24.738], [9.492, 2.478, 23.266], [5.937, 0.962, 19.736], [5.68, 2.477, 24.792], [2.873, 9.485, 24.742], [4.764, 7.126, 18.537], [9.052, 2.344, 21.179], [8.547, 4.219, 20.598], [4.666, 3.626, 16.888], [0.492, 8.854, 16.646], [1.578, 2.345, 19.835], [5.799, 6.024, 13.534], [7.782, 0.74, 20.644], [2.828, 4.232, 22.779], [2.878, 5.984, 24.733], [2.875, 2.487, 24.741], [9.494, 5.978, 23.266], [6.331, 7.008, 20.628], [4.222, 5.605, 21.003], [3.24, 4.974, 16.577], [9.49, 9.481, 23.27], [6.826, 0.724, 24.369], [1.358, 9.751, 20.574], [5.684, 5.978, 24.789], [4.245, 5.981, 23.26], [9.216, 5.996, 21.235], [0.106, 4.229, 22.981], [0.173, 9.901, 18.407], [4.095, 9.65, 21.017], [1.582, 4.232, 24.367], [4.24, 9.481, 23.268], [5.679, 9.477, 24.796], [2.828, 0.738, 22.786], [9.394, 9.788, 20.753], [6.183, 4.835, 17.331], [10.003, 5.795, 15.313], [1.45, 0.005, 15.734], [3.573, 0.907, 18.848], [1.689, 2.886, 11.992], [2.462, 2.258, 16.614], [5.397, 1.732, 17.372], [1.437, 2.13, 14.361], [5.046, 0.783, 18.491], [0.994, 1.865, 12.913], [1.972, 7.922, 17.393], [0.309, 7.096, 15.362], [10.301, 1.878, 17.199], [8.01, 2.81, 16.884], [9.139, 8.225, 16.869], [8.82, 1.587, 17.351], [2.243, 1.275, 15.497], [10.036, 5.163, 13.926], [8.484, 0.373, 16.407], [1.328, 0.421, 12.491], [0.125, 9.305, 19.821], [10.344, 4.863, 16.526], [8.431, 1.161, 18.763], [7.378, 9.081, 16.747], [7.76, 5.684, 12.986], [4.304, 7.394, 15.29]]}, "structure_after_r2SCAN": {"cell_angstrom": [10.5, 10.5, 30.0], "elements": "O O Si O O Si O O O O Si Si O Si O O Si Si Si O Si O O O Si Si O O O O Si Si O O O O Si O O O O O Si O Si Si O Si O O O O Si O O O O O O O O Si O Si Si Si O O Si O O O O O Hf O O O O O O Hf Hf Hf Hf O Hf Hf O O O O O O O Hf O Hf O O O O O O Hf O Hf Hf O O Hf O Hf O O O O O Hf Hf Hf O O Hf O O O Hf O O O Hf Hf O O Hf O O O O Hf Hf O O O O P O O O O O O P P O O O O O P P O O O P O O Po Po O", "tags": "100111001101111001110010100101000110100000010100001100010110011111110101211221212111122111112222212112211222112221221111111122221112212212112222111111111111111111111111111", "positions_angstrom": [[10.009, 3.596, 10.962], [4.109, 6.675, 7.331], [1.584, 4.051, 7.854], [9.582, 9.74, 11.897], [7.266, 5.695, 10.944], [1.034, 4.111, 10.982], [2.352, 7.379, 5.578], [8.678, 5.124, 7.471], [5.688, 0.765, 9.904], [8.112, 3.729, 9.363], [1.629, 8.667, 6.298], [5.141, 1.228, 13.984], [1.243, 8.2, 12.378], [2.195, 8.702, 9.424], [6.995, 9.824, 11.986], [1.655, 8.47, 7.924], [7.398, 9.168, 8.387], [4.648, 6.873, 13.55], [8.242, 10.332, 11.169], [6.012, -0.122, 14.24], [3.836, 0.393, 6.156], [2.869, 3.189, 7.386], [3.291, 6.493, 12.726], [0.127, 3.354, 7.69], [2.076, 6.902, 11.774], [7.943, 5.652, 6.107], [7.91, 9.407, 5.287], [1.012, 9.559, 10.146], [6.96, 10.434, 7.467], [3.553, 9.551, 9.626], [5.672, 6.67, 7.751], [6.789, 10.482, 5.846], [5.194, 10.15, 5.606], [3.594, 1.777, 10.209], [5.127, 8.256, 12.838], [5.534, 3.272, 6.512], [0.65, 9.55, 11.708], [0.074, 8.82, 5.81], [6.182, 8.06, 8.446], [6.534, 6.389, 6.419], [7.602, 4.289, 5.235], [2.514, 9.981, 5.904], [3.943, 3.288, 6.156], [5.098, 1.609, 12.4], [9.007, 8.393, 6.013], [6.435, 9.104, 13.304], [3.984, 0.674, 7.761], [2.973, 6.073, 6.325], [8.116, 2.613, 7.138], [3.692, 1.853, 5.402], [10.02, 1.996, 12.96], [1.683, 4.146, 9.503], [9.042, 3.619, 7.986], [3.614, 4.779, 5.502], [7.008, 1.477, 5.202], [2.451, 7.331, 10.242], [8.846, 6.849, 5.46], [1.178, 5.572, 11.599], [7.83, 3.581, 12.633], [8.65, 8.45, 7.611], [5.913, 5.393, 8.719], [4.168, 0.506, 9.326], [8.361, 1.454, 11.115], [8.966, 2.746, 11.886], [5.12, 2.019, 10.856], [6.78, 4.58, 9.866], [5.43, 2.538, 14.792], [5.767, 3.45, 10.5], [7.038, 2.917, 5.972], [8.095, 9.68, 9.719], [1.665, 5.462, 7.076], [5.573, 9.333, 17.826], [0.66, 5.428, 24.486], [8.618, 5.569, 15.389], [3.215, 3.571, 20.235], [8.3, 7.169, 22.477], [5.579, 0.174, 22.672], [10.486, 7.302, 19.335], [8.344, 1.917, 24.431], [4.506, 3.439, 18.636], [0.654, 1.928, 24.491], [3.701, 6.341, 16.784], [5.952, 4.862, 19.23], [1.092, 2.674, 18.031], [8.536, 4.298, 17.133], [0.652, 8.931, 24.492], [7.052, 3.668, 24.058], [8.505, 7.091, 20.199], [7.197, 8.896, 20.679], [1.955, 4.225, 18.805], [8.158, 5.339, 18.776], [9.761, 3.321, 18.535], [8.3, 3.666, 22.473], [8.344, 8.914, 24.437], [5.579, 3.674, 22.668], [1.802, 7.179, 24.063], [0.329, 0.176, 22.675], [2.959, 0.192, 20.41], [3.05, 7.185, 22.476], [4.063, 1.85, 20.888], [3.62, 0.656, 14.437], [8.3, 0.166, 22.479], [5.579, 7.177, 22.67], [7.638, 7.973, 18.421], [5.667, 8.12, 19.637], [0.327, 7.178, 22.676], [4.464, 1.924, 22.958], [7.05, 7.169, 24.061], [7.457, 8.067, 13.977], [6.946, 3.314, 19.962], [1.8, 0.178, 24.066], [8.349, 5.413, 24.432], [9.715, 1.923, 22.96], [6.14, 0.583, 19.49], [5.903, 1.922, 24.486], [3.095, 8.93, 24.436], [4.971, 6.615, 18.258], [9.289, 1.793, 20.856], [8.784, 3.674, 20.328], [4.96, 3.183, 16.662], [0.758, 8.428, 16.358], [1.723, 1.698, 19.6], [5.73, 5.638, 13.364], [7.995, 0.231, 20.353], [3.05, 3.677, 22.472], [3.1, 5.429, 24.427], [3.098, 1.932, 24.434], [9.717, 5.423, 22.959], [6.575, 6.457, 20.351], [4.432, 5.062, 20.685], [3.573, 4.512, 16.19], [9.713, 8.926, 22.963], [7.049, 0.169, 24.063], [1.586, 9.144, 20.263], [5.906, 5.422, 24.482], [4.467, 5.425, 22.954], [9.488, 5.454, 20.924], [0.329, 3.673, 22.674], [0.398, 9.43, 18.111], [4.321, 9.091, 20.721], [1.805, 3.676, 24.061], [4.463, 8.926, 22.961], [5.902, 8.922, 24.489], [3.05, 0.183, 22.479], [9.619, 9.246, 20.425], [6.438, 4.41, 17.077], [10.2, 5.372, 15.046], [1.62, -0.386, 15.402], [3.79, 0.303, 18.573], [1.697, 2.916, 12.006], [2.584, 1.777, 16.505], [5.555, 1.221, 17.091], [1.543, 1.936, 14.312], [5.278, 0.303, 18.254], [1.03, 1.83, 12.871], [2.168, 7.454, 17.178], [0.568, 6.634, 15.115], [10.377, 1.326, 16.798], [8.123, 2.358, 16.63], [9.377, 7.937, 16.391], [8.889, 1.077, 17.009], [2.372, 0.922, 15.289], [10.16, 4.805, 13.647], [8.385, -0.058, 16.057], [1.379, 0.421, 12.351], [0.339, 8.767, 19.5], [10.518, 4.387, 16.21], [8.582, 0.598, 18.429], [7.526, 8.53, 16.493], [7.724, 5.656, 12.985], [4.405, 7.144, 15.113]]}, "run_times": ["melt and quench of 2 cells with the learned potential PET-MAD, 64 runs (171 atoms): 2,550 to 6,141 s each on 4 vCPUs (AMD EPYC, Intel Xeon).", "r²SCAN relaxation, 126 runs (171 atoms): 370 to 3,231 s each on 16 vCPUs (AMD EPYC, Intel Xeon).", "HSE06 single point, 4 runs (171 atoms): 713 to 1,000 s each on 16 vCPUs (AMD EPYC)."]}